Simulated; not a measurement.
{"formula": "Ni31Si12", "space_group": "P321", "property": "relaxed structure and ground state", "method": {"name": "OFR2", "program": "VASP 6.6.1", "in_general": "The crystal is relaxed with density functional theory in VASP, a plane-wave PAW code, using OFR2, a meta-GGA functional that takes the density's Laplacian in place of the orbitals' kinetic energy, with spin. DFT starts from a learned potential's guess (PET-MAD or PET-OMat) where that lies near the starting structure, and from the starting structure too where the guess goes far. A few collinear magnetic orders are tried wherever a moment survives, and the relaxation keeps the starting symmetry unless such an order lowers it. All this is at 0 K, for perfectly ordered crystals, without zero-point energy, spin–orbit coupling, a Hubbard U or long-range dispersion forces. VASP gives the energies, forces and stresses, and our own optimiser moves the atoms and the cell, with the stress corrected for the finite cutoff. In our tests 14 of 17 magnets with up to four atoms gave a result, for 4 to 38 core-hours each, and most larger ones hadn't after three hours on 16 CPUs. Its stress missed its energy's slope by enough to move the volumes of elemental H, Mn and Fe by 4 to 5%, and its forces on Zr were noisy by up to 0.08 eV/Å. Two elements that it doesn't take here converged in it to energies that seem too low by over 0.1 eV per atom, and a compound could do the same.", "caveats": ["In our tests this functional took one or more elements, which it isn't run on, to energies that seem too low by over 0.1 eV per atom. A compound could do the same."]}, "values": {"volume_Å3_per_atom": 10.63, "density_g_per_cm3": 7.84, "formation_energy_eV_per_atom": -0.468, "band_gap_eV": 0.0, "magnetic_order": "none"}, "structure": {"cell": {"a": 6.593, "c": 12.139}, "sites": [["Ni", "1a", 0, 0, 0], ["Ni", "2c", 0, 0, 0.4027], ["Ni", "2d", "1/3", "2/3", 0.0674], ["Ni", "2d", "1/3", "2/3", 0.5733], ["Ni", "6g", 0.0323, 0.3578, 0.1952], ["Ni", "6g", 0.036, 0.7021, 0.6978], ["Ni", "6g", 0.0592, 0.6926, 0.9035], ["Ni", "6g", 0.0781, 0.4116, 0.4047], ["Si", "2c", 0, 0, 0.2067], ["Si", "2d", "1/3", "2/3", 0.2736], ["Si", "2d", "1/3", "2/3", 0.7752], ["Si", "3e", 0.3513, 0, 0], ["Si", "3f", 0.6817, 0, 0.5]], "relaxed_in": "OFR2", "starting_structure": "a measured one from the Crystallography Open Database", "before_relaxation": {"space_group": "P321", "cell": {"a": 6.671, "c": 12.288}, "sites": [["Ni", "1a", 0, 0, 0], ["Ni", "2c", 0, 0, 0.4049], ["Ni", "2d", "1/3", "2/3", 0.0667], ["Ni", "2d", "1/3", "2/3", 0.5717], ["Ni", "6g", 0.034, 0.358, 0.1935], ["Ni", "6g", 0.038, 0.702, 0.6983], ["Ni", "6g", 0.064, 0.691, 0.9046], ["Ni", "6g", 0.079, 0.413, 0.4036], ["Si", "2c", 0, 0, 0.213], ["Si", "2d", "1/3", "2/3", 0.274], ["Si", "2d", "1/3", "2/3", 0.775], ["Si", "3e", 0.349, 0, 0], ["Si", "3f", 0.682, 0, 0.5]]}}, "measured": ["Measured at an unlisted temperature: a = 6.671 Å and c = 12.288 Å (Frank and Schubert, Acta Crystallographica B 27, 916, 1971; COD 2106046). The relaxed volume is 3.5% smaller. In the measured cell, the relaxed fractional coordinates put every atom within 0.08 Å of its measured place."], "notes_on_the_results": {"notes": ["Relaxed Ni₃₁Si₁₂: space group P321, 43 atoms in the primitive cell, 10.63 Å³ per atom, 7.84 g/cm³", "Neighbours: Ni1 has 5 Si (3 at 2.32 and 2 at 2.51 Å) and 6 Ni at 2.53 Å. Ni2 has 7 Ni (1 at 2.36, 3 at 2.42 and 3 at 2.50 Å) and 4 Si (1 at 2.38 and 3 at 2.41 Å). Ni3 has 4 Si (3 at 2.29 and 1 at 2.50 Å) and 9 Ni (3 at 2.51, 3 at 2.54 and 3 at 2.75 Å). Ni4 has 4 Si (3 at 2.42 and 1 at 2.45 Å) and 9 Ni (3 at 2.51, 3 at 2.58 and 3 at 2.65 Å). Ni5 has 4 Si at 2.22 to 2.38 Å and 8 Ni at 2.43 to 2.67 Å [anticuboctahedron]. Ni6 has 4 Si at 2.29 to 2.46 Å and 9 Ni at 2.42 to 2.77 Å. Ni7 has 5 Si at 2.30 to 2.83 Å and 8 Ni at 2.43 to 2.75 Å. Ni8 has 3 Si (1 at 2.28, 1 at 2.32 and 1 at 2.39 Å) and 8 Ni at 2.48 to 2.77 Å. Si1 has 11 Ni at 2.26 to 2.62 Å. Si2 has 10 Ni at 2.22 to 2.50 Å. Si3 and Si5 have 10 Ni at 2.28 to 2.46 Å. Si4 has 11 Ni (9 at 2.29 to 2.39 and 2 at 2.83 Å). The shortest Si–Si distance is 3.41 Å.", "Formation energy: −0.468 eV per atom, from ferromagnetic fcc Ni (space group Fm-3m) and Si (space group Fd-3m).", "Magnetism: no moments. No lower state came from starting with parallel spins.", "Band gap (OFR2): none, so it is a metal. The density of states at the Fermi level, averaged over about 0.1 eV, is 0.60 per eV per atom."]}, "run_times": {"this_calculation": ["The learned potential PET-OMat, first guess at the structure, which DFT may not use (43 atoms): 7 s on 4 vCPUs (AMD EPYC).", "VASP, OFR2 single point, 4 runs (43 atoms): from 22 min (75 k-points, light settings) to 54 min (144 k-points) on 16 vCPUs (AMD EPYC), summing to 2.4 h.", "The learned potential PET-OMat, finite-difference Hessian to precondition DFT's relaxation (43 atoms): 13 s on 4 vCPUs (AMD EPYC).", "VASP, OFR2 relaxation (43 atoms, 75 k-points, 3 steps): 65 min on 32 vCPUs (Intel Xeon).", "VASP, OFR2 single point with band energies (43 atoms, 144 k-points, bands at 38 k-points): 26 min on 32 vCPUs (Intel Xeon).", "Together these used 87 vCPU-hours."]}}